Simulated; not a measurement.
{"formula": "AgAu2Te4", "space_group": "I4_1/a", "property": "electric field gradients and quadrupole couplings", "method": {"name": "r²SCAN+rVV10", "program": "dft", "known_error": "These runs use's own PAW data, which differ from the ground state's."}, "notes": ["The gradients are for atoms at rest. Vzz is the tensor's principal value of largest size. A coupling is the size of eQVzz/h, for the isotope's tabulated quadrupole moment Q (Stone, IAEA, INDC(NDS)-0833, 2021).", "Spin–orbit coupling is left out, which can move the gradients at and beside Au and Te. In our tests it moved some heavy elements' by next to nothing, and Bi's in Bi₂Se₃ by over half."], "caution": "Some of these results are doubtful; see the notes after them.", "values": {"sites": {"Ag": {"Vzz_1e21_V_per_m2": 6.71, "asymmetry": 0.0}, "Au": {"Vzz_1e21_V_per_m2": 31.0, "asymmetry": 0.06, "Vzz_axis": "at right angles to c", "isotope": "197Au", "quadrupole_coupling_size_MHz": 410, "highest_NQR_line_MHz": 205}, "Te": {"Vzz_1e21_V_per_m2": -25.2, "asymmetry": 0.82}}}, "structure": {"origin_choice": 2, "cell": {"a": 7.261, "c": 14.264}, "sites": [["Ag", "4a", 0, 0.25, 0.125], ["Au", "8d", 0, 0, 0.5], ["Te", "16f", 0.164, 0.068, 0.3343]], "relaxed_in": "r²SCAN+rVV10", "starting_structure": "a calculated one from the Alexandria database"}, "ground_state": {"method": "r²SCAN+rVV10", "program": "dft", "energy_above_hull_meV_per_atom": 61, "magnetic_order": "none"}, "notes_on_the_results": {"notes": ["Among the atoms of Au, Vzz lies along 4 different directions.", "By Löwdin's projections in the DFT code, Au's d orbitals hold 9.59 electrons, and dxy + dx²−y² − (dxz + dyz)/2 − dz² is −0.26, with z along the axis of Vzz. These counts move charge from anions to cations, so they compare only between sites with like neighbours, and to about 0.03 electron. A positive imbalance makes Vzz more positive, but uneven p orbitals, which aren't counted, often outweigh it.", "The gradient at Au is less sure than the known error says. Those of linear gold(I) were 11 to 38% too small, and those of square-planar gold(III) up to 1.9 mm/s off, most of all where the measured one is near zero.", "At Ag and Te, a coarser mesh of k-points may change the gradient by up to a quarter, or by 0.04 × 10²¹ V/m² where it is small.", "Where the asymmetry is near 1, Vzz's sign and axis say little."]}, "run_times": {"this_property": ["r²SCAN+rVV10 single point with electric field gradients (14 atoms, 600 k-points): 90 s on 4 vCPUs (Intel Xeon).", "r²SCAN+rVV10 single point with electric field gradients on a coarser k-mesh as a check (14 atoms, 245 k-points): 88 s on 4 vCPUs (Intel Xeon).", "r²SCAN+rVV10 single point (14 atoms, 245 k-points): 34 s on 16 vCPUs (Intel Xeon).", "Together these used 21 vCPU-minutes."]}}